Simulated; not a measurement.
{"formula": "FeMoO4F", "space_group": "C2/c", "property": "orbital make-up of the electronic states", "method": {"name": "r²SCAN+U (U = 2.5 eV on Fe and 2.7 eV on Mo), with Löwdin's projections of the states", "program": "our DFT code", "known_error": "In our tests on eleven compounds of Cr to Ni, VASP's U, which acts on other orbitals than our DFT code's, gave the d states 1 to 9 points more of the valence edge, in one made the lowest empty state another band's, and moved the d states' centre up by up to 0.4 eV and the anion's p down by up to 0.6 in the five where those were compared, while another choice of orbitals often changes a share by 10 to 60% of itself."}, "notes": ["Our DFT code projects the states on free atoms' orbitals, made orthogonal by Löwdin's method, and our own script averages over energy, so counts and shares are approximate.", "A shell's centre is the mean energy of the middle 80% of its filled states, over all its element's atoms, and its marks are the means around their 10% and 90% points. Its count includes its share of the bonds, so a formally empty shell has one too.", "What a shell has below the lowest energy that is counted, as in the 2s bands of N, O and F, is left out, so its count can be short.", "Energies are from the valence-band top, and states are counted down to −12 eV. A shell may have gaps between its marks, so its centre is a mean and needn't be a level. Weight in a distant band can pull a mark far out, and the centre too.", "The U lowers the filled states of the shell that it acts on and raises the empty ones, so these figures depend on its size.", "The shares of the highest filled and the lowest empty state are means over any states that are degenerate with them. Those within 0.3 eV can differ, since a flatter band nearby can outweigh that state.", "The rest of the states lies in shells that aren't named, such as most elements' outer s, or in no orbital, as between the atoms. Most metals' empty p shells aren't projected on, so their neighbours' counts and shares take in part of that weight.", "The remaining notes are on the crystal's structure and ground state.", "In our tests on oxides, the gap in r²SCAN with a U missed measured ones by 0.5 eV on average, and was about as often too wide as too narrow.", "r²SCAN+U can choose the wrong magnetic order, or give one to a crystal that really has none."], "values": {"filled_shells": {"Fe 3d": {"electrons_per_atom": 5.5, "centre_eV": -5.49, "lower_mark_eV": -6.7, "upper_mark_eV": -1.6}, "Mo 4d": {"electrons_per_atom": 3.4, "centre_eV": -3.62, "lower_mark_eV": -5.0, "upper_mark_eV": -2.2}, "O 2p": {"electrons_per_atom": 4.8, "centre_eV": -2.07, "lower_mark_eV": -4.6, "upper_mark_eV": -0.4}, "F 2p": {"electrons_per_atom": 5.7, "centre_eV": -2.89, "lower_mark_eV": -5.4, "upper_mark_eV": -1.4}}, "shares_within_0.3_eV_of_the_valence_band_top_percent": {"O 2p": 83, "Fe 3d": 10, "Mo 4d": 2, "F 2p": 2, "the rest": 3}, "shares_within_0.3_eV_of_the_conduction_band_bottom_percent": {"Fe 3d": 85, "Mo 4d": 7, "O 2p": 6, "F 2p": 2, "the rest": 1}, "shares_of_the_highest_filled_state_percent": {"O 2p": 83, "Fe 3d": 12, "F 2p": 1, "Mo 4d": 1, "the rest": 4}, "shares_of_the_lowest_empty_state_percent": {"Fe 3d": 80, "Mo 4d": 12, "O 2p": 6, "F 2p": 1, "the rest": 1}}, "structure": {"cell": {"a": 7.897, "b": 7.713, "c": 7.639, "beta": 119.96}, "sites": [["Fe", "4a", 0, 0, 0], ["Mo", "4e", 0, 0.3851, 0.25], ["O", "8f", 0.0193, 0.2504, 0.4459], ["O", "8f", 0.2113, 0.4843, 0.8446], ["F", "4e", 0, 0.9419, 0.25]], "relaxed_in": "r²SCAN+U (U = 2.5 eV on Fe and 2.7 eV on Mo)", "starting_structure": "a calculated one from the Open Quantum Materials Database"}, "ground_state": {"method": "r²SCAN+U", "program": "our DFT code", "energy_above_hull_meV_per_atom": 3, "magnetic_order": "antiferromagnetic"}, "notes_on_the_results": {"notes": ["The remaining notes are on the crystal's structure and ground state.", "The crystal's relaxation began in space group P-1 with 14 atoms in the primitive cell, and ended within 0.03 Å of the higher symmetry of space group C2/c."]}, "run_times": {"this_property": ["Our DFT code, r²SCAN+U single point with density of states (28 atoms, 4×4×4 k-mesh, 576-point k-mesh for the density of states, spin-polarised): 2.0 min on 16 vCPUs (AMD EPYC)."]}}